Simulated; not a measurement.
{"formula": "Fe3Pt", "space_group": "Fm-3m", "property": "optical response and colour of a metal", "method": {"name": "r²SCAN", "program": "dft", "known_error": "In our tests on 21 metals, its reflectance near 633 nm missed the measured one by 4 percentage points in the median, but by 19 to 28 in copper, TiN and AuAl₂, and in an earlier test by 38 in VN."}, "notes": ["The spectrum is that of independent particles, without local fields or spin–orbit coupling. The free electrons' damping isn't calculated, but taken as 0.1 eV. The transitions between bands are smeared by 0.1 eV, and their lifetimes, which would smooth peaks and dips, are left out.", "A reflectance is a flat surface's at normal incidence, and the colour is that of its mirror reflection in daylight. They and ε are means over polarisations. The film is free-standing and has that mean ε, and the sunlight is AM1.5G. The sphere is far smaller than the wavelength, and a value for a range is a mean over photon energy. The dip is the lowest clear local minimum from 390 to 750 nm, and its place is only rough.", "These are the figures of the magnetic order that is given, and can change much with that order. The plasma energy and colour can be far off if the moments are false.", "The lowest plasmon is taken as the first energy at which ε₁ rises through zero with an ε₂ under 2, or under 5 if that zero is sharp. The strongest peak of energy loss can lie far higher. Over 8 eV ε₁ often grazes zero, so the plasmon can be many eV wide, and another zero could have counted. Its energy hasn't been tested against measurement.", "The remaining notes are on the crystal's structure and ground state.", "r²SCAN puts the magnetic metals Cr, Fe and Co too low in energy beside many of their compounds, so one that has been made can seem unstable, most of all where that element is among its competing phases.", "r²SCAN can give a metal moments that are too large, or that the real one lacks, and can choose the wrong order."], "caution": "The crystal's structure or ground state is in some doubt; see the notes after the results.", "structure": {"cell": {"a": 5.923}, "sites": [["Fe", "4a", 0, 0, 0], ["Fe", "8c", 0.25, 0.25, 0.25], ["Pt", "4b", 0.5, 0.5, 0.5]], "relaxed_in": "r²SCAN", "starting_structure": "a calculated one from the Open Quantum Materials Database"}, "values": {"unscreened_plasma_energy_of_free_electrons_eV": 6.28, "lowest_plasmon_eV": 14.69, "interband_onset_eV": null, "reflectance_percent": {"450 nm": 58, "550 nm": 57, "633 nm": 66, "650 nm": 68}, "permittivity_at_633_nm": {"ε1": -11, "ε2": 17}, "dip_in_reflectance": {"wavelength_nm": 550, "reflectance_percent": 57}, "interband_ε2": {"0.5 eV": 97, "0.75 eV": 56, "1 eV": 28, "1.25 eV": 25, "1.5 eV": 26, "2 eV": 16, "3 eV": 11, "5 eV": 5.9}, "plasmonic_quality_−ε1/ε2_at_633_nm": 0.63, "colour_CIELAB": {"L*": 82, "a*": 1, "b*": 2, "C*": 2}, "sunlight_absorbed_by_an_opaque_piece_percent": 32, "daylight_through_a_10_nm_film_percent": 24, "absorption_of_a_small_sphere_in_water_um2_per_um3": {"400 to 700 nm": 18, "700 to 1350 nm": 4.1}, "mean_interband_ε2_from_800_to_2500_nm": 45}, "ground_state": {"method": "r²SCAN", "program": "dft", "energy_above_hull_meV_per_atom": 26, "magnetic_order": "ferromagnetic"}, "notes_on_the_results": {"notes": ["The mean ε₁ first rises through zero at 8.02 eV, but with an ε₂ of 2.9 that is too damped to count as a plasmon. With such a loss a zero counts only if its width is under a fifth of its energy, and this one's width is 2.48 eV. The lowest zero that is sharp, or has little loss, is the plasmon at 14.69 eV.", "Up to 8 eV, the mean ε₂ of the transitions between bands has local peaks of 115 at 0.6 eV and 13 at 3.4 eV. It is already over 1 at 0.3 eV, the lowest energy that is looked at, so no onset is given. A clear window, in which it stays under 1 just above the plasmon, is looked for only where the plasmon lies under 5 eV.", "The absorption of a small sphere of it in water has no strong, clear peak between 0.5 and 5 eV, but rises to 86 μm² per μm³ by 5 eV. The sphere's plasmon needs ε₁ near −3.5 and a small ε₂.", "The remaining notes are on the crystal's structure and ground state.", "The crystal lies 26 meV per atom above another structure of this formula, one from Alexandria in space group Pm-3n."]}, "run_times": {"this_property": ["r²SCAN single point with independent-particle optics (4 atoms, 16×16×16 k-mesh, 38 empty bands, spin-polarised): 4.9 min on 4 vCPUs (AMD EPYC)."]}}